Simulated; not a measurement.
{"formula": "Y5Sc4Pd4", "space_group": "I4/m", "property": "plasma frequency and Fermi velocity", "method": {"name": "r²SCAN", "program": "The DFT code and BoltzTraP2 26.3.1", "known_error": "In our tests on 28 metals, its plasma frequencies missed the measured ones by 13% in the median and were mostly too high, most of all in the magnets Fe and FeSn, at 1.7 and 2.6 times the measured."}, "notes": ["BoltzTraP2 interpolated the bands from 1302 irreducible k-points. The sums over the Fermi surface are at 300 K, without spin–orbit coupling, averaged over magnetic domains. The plasma frequency is Drude's, unscreened. All electrons are taken to have one mean free path λ, which isn't calculated. Correlations that make electrons heavier are left out.", "These are the figures of the magnetic order that is given, and can change much with that order."], "caution": "The crystal's structure or ground state is in some doubt; see the notes after the results.", "structure": {"cell": {"a": 13.014, "c": 3.708}, "sites": [["Y", "2a", 0, 0, 0], ["Y", "8h", 0.3021, 0.3671, 0], ["Sc", "8h", 0.1227, 0.5742, 0], ["Pd", "8h", 0.0446, 0.2335, 0]], "relaxed_in": "r²SCAN", "starting_structure": "a calculated one from the Alexandria database"}, "values": {"plasma_frequency_eV": 1.43, "rms_fermi_velocity_1e5_m_per_s": 1.4, "resistivity_times_mean_free_path_1e-16_ohm_m2": 36.9, "lowest_plasma_frequency_eV": 0.9, "highest_plasma_frequency_eV": 2.12, "resistivity_times_mean_free_path_along_best_axis_1e-16_ohm_m2": 17.6, "resistivity_times_mean_free_path_along_worst_axis_1e-16_ohm_m2": 81.2}, "ground_state": {"method": "r²SCAN", "program": "dft", "energy_above_hull_meV_per_atom": 57, "magnetic_order": "antiferromagnetic"}, "notes_on_the_results": {"notes": ["The plasma frequency is 0.90 eV in the ab plane and 2.12 along c, with a root mean square of 1.43. On their own k-mesh, these sums have 0.96 states per eV and atom at the Fermi level.", "The resistivity times λ is 81.2 × 10⁻¹⁶ Ω m² in the ab plane and 17.6 along c, with a harmonic mean of 36.9.", "The remaining notes are on the crystal's structure and ground state.", "DFT often gives a metal weak moments that the real one lacks, so this one's may not be real.", "In its magnetic order, a distortion shifts atoms by up to 0.04 Å, which is averaged out in the structure that is given."]}, "run_times": {"this_property": ["r²SCAN single point with band energies, 9 runs (13 atoms, 320 k-points, spin-polarised): from 2.0 min (bands at 434 k-points) to 3.2 min (bands at 450 k-points) on 16 vCPUs, summing to 24 min.", "BoltzTraP2, band interpolation and Boltzmann transport, 4 runs (13 atoms, 20 bands): from 4 s (69 irreducible k-points) to 10 s (1,302 irreducible k-points) on 4 vCPUs (Intel Xeon), summing to 22 s.", "Together these used 6.3 vCPU-hours."]}}